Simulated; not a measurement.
{"material": "amorphous SiO₂/largely crystalline HfO₂ with an oxide layer of 75% Y and 25% W", "family": "dipole layers between amorphous silica and largely crystalline hafnia", "design": {"dopant": "Y", "codopant": "W", "share": 25}, "added_cations_1e14_per_cm2": {"W": 1.81, "Y": 5.44}, "method": "Learned potentials made this structure. NEP89 quenched the two films, and PET-MAD relaxed them, and then, with every mass set to 25 u, melted the middle of the stack at 5000 K, held it at 3200 K for 4.5 ps, cooled it to 1400 K in 9 ps and then to 100 K, and relaxed it. r²SCAN at 500 eV (PAW, Γ point, dipole correction) then relaxed it for up to 12 steps, towards 0.12 eV/Å. Atoms tagged 0 stayed where the potentials put them, and those tagged 2 moved as one body. The undoped stacks' and crystalline oxides' values were calculated beforehand in the DFT code, with the same PAW files. A threshold shift is the vacuum step of a blank, which is the same stack with a layer of HfO₂, less this stack's.", "check_against_measurements": "This method missed its check: for six elements, differences between mean shifts were 0.32 V off, where 0.25 was allowed and predicting no change gives 0.44. That supports a large change's direction, and not its size. The other quantities are unchecked. No measured shift was compared for W. Measured with Y alone, in other stacks: −0.14 V for 0.1 nm of its oxide, and −0.22 V for 0.7 nm (Zheng et al., IEEE Transactions on Electron Devices, 2022).", "limits": "There is no silicon channel, gate metal or fixed charge, and the layer was put at the interface by hand. The potentials have no explicit long-range electrostatics. PET-MAD's energies favour large dipoles more than r²SCAN's do, so it probably exaggerates differences between layers. The slab's free faces can set its gap. The melt's height is fixed by an assumed volume for each oxide, which the added thickness mostly repeats.", "note": "This is one small glass. Its step scatters from glass to glass by 0.6 to 1.2 V, depending on the layer, so only the mean of many is a prediction. A state's shares are as the DFT code divides it among the atoms, and another division would give other shares.", "zero_of_the_shifts": "The blank only adds HfO₂ to HfO₂, which should shift nothing, yet its vacuum step lies 0.26 ± 0.05 V from that of the stack with no layer, for an unknown cause. So the zero of these shifts is unsure by about that much, and those from the blank were mostly more negative than the measured ones.", "threshold_shift_of_all_cells_V": {"mean": -0.401, "standard_error": 0.072, "cells": 128, "mean_from_the_stack_with_no_layer": -0.137}, "r2SCAN": {"vacuum_step_hafnia_less_silica_eV": -0.517, "slab_gap_eV": 3.186, "highest_filled_state_shares": {"O": 0.94, "Si": 0.03, "Hf": 0.0, "Y": 0.03, "W": 0.0}, "lowest_empty_state_shares": {"O": 0.4, "Si": 0.01, "Hf": 0.01, "Y": 0.03, "W": 0.55}, "threshold_shift_V": 0.063, "largest_force_left_eV_per_angstrom": 0.048, "dopants": {"W": {"effective_coordination_number": 4.55, "oxygen_bond_angstrom": 1.835, "share_of_its_oxygens_on_Si": 0.2, "share_of_its_oxygens_on_Hf": 0.5}, "Y": {"effective_coordination_number": 5.14, "oxygen_bond_angstrom": 2.247, "share_of_its_oxygens_on_Si": 0.41, "share_of_its_oxygens_on_Hf": 0.55}}, "Si_O_Si_bridges": 43, "oxygens_on_one_Si": 10, "O_O_bonds": 0}, "structure_from_the_learned_potentials": {"cell_angstrom": [10.5, 10.5, 30.0], "elements": "O O Si Si Si O O O Si O O Si O O Si O Si O Si Si O O O O O Si O Si O O O O Si O Si Si O O Si O O O O Si O O O O O O Si O O Si O O O O O O Si O Si O Si Si O O O Si Si O O O O O O O Hf O O Hf O Hf O Hf Hf O Hf O Hf Hf O O Hf O O O Hf O O O O O O Hf O O Hf O O Hf O O Hf O Hf O Hf O Hf Hf Hf O Hf O Hf O O O Hf O O O O O O O O O Hf O O Hf O O Y Y O W O O O O W O O Y O Y O O O O Y Y O", "tags": "11100011100110011011101000011110000000100010011110101111001111101011100022111121112122111221121122212221122111211111211112212211121212112211111211111111111111111111111", "positions_angstrom": [[6.089, 8.067, 12.62], [9.678, 0.809, 10.642], [0.802, 5.875, 11.243], [5.177, 0.056, 7.014], [10.236, 8.836, 7.4], [8.065, 0.122, 8.713], [3.241, 2.614, 12.468], [1.653, 0.265, 10.872], [6.363, 3.05, 11.253], [1.141, 4.42, 7.793], [4.697, 5.555, 5.833], [1.881, 3.03, 11.736], [7.62, 4.04, 10.906], [2.021, 5.082, 5.429], [1.091, 3.98, 6.227], [2.183, 6.622, 14.61], [5.615, 9.618, 12.92], [6.965, 6.523, 6.977], [9.062, 10.03, 9.827], [4.85, 4.985, 9.645], [1.156, 6.216, 9.713], [5.476, 10.496, 8.577], [8.158, 6.462, 9.451], [4.266, 1.364, 6.615], [8.49, 2.088, 6.984], [3.159, 6.142, 5.959], [2.283, 10.496, 5.643], [5.354, 0.569, 10.106], [1.591, 4.622, 12.027], [1.8, 2.726, 10.16], [5.376, 6.31, 10.454], [9.384, 10.019, 6.604], [2.674, 8.983, 6.157], [4.204, 9.258, 6.734], [2.622, 1.268, 6.627], [8.585, 3.684, 6.64], [8.774, 4.814, 7.821], [2.877, 6.382, 7.546], [2.375, 1.242, 9.765], [6.706, 0.15, 6.408], [2.934, 7.616, 5.275], [1.292, 8.655, 6.988], [1.062, 7.122, 12.222], [8.154, 0.487, 7.135], [1.854, 2.555, 6.048], [8.385, 9.05, 10.858], [3.257, 4.887, 9.501], [5.224, 10.097, 11.398], [5.082, 3.742, 10.6], [9.471, 7.399, 7.207], [4.44, 2.875, 13.548], [7.084, 4.106, 6.05], [7.594, 6.478, 11.908], [0.322, 0.694, 11.772], [6.535, 1.637, 10.474], [7.041, 10.161, 13.49], [10.009, 3.853, 5.794], [5.543, 4.683, 8.197], [1.956, 9.09, 13.62], [9.79, 5.377, 11.288], [8.266, 5.536, 10.791], [5.627, 5.453, 13.091], [2.325, 7.533, 13.225], [2.164, 1.002, 8.187], [5.877, 6.569, 12.009], [2.068, 5.464, 8.61], [0.678, 2.168, 12.445], [3.933, 1.315, 10.039], [5.886, 2.778, 12.795], [8.352, 6.4, 7.839], [6.032, 5.204, 6.723], [10.206, 9.215, 8.98], [9.354, 3.339, 23.08], [1.849, 10.2, 22.462], [4.558, 1.326, 20.887], [7.572, 4.527, 20.985], [7.007, 9.563, 17.423], [3.935, 5.19, 16.925], [3.291, 8.6, 22.91], [7.25, 1.252, 16.125], [7.811, 4.416, 17.838], [9.008, 8.534, 19.481], [9.933, 8.684, 24.725], [5.782, 3.694, 21.596], [1.879, 1.605, 24.386], [3.06, 1.563, 22.724], [6.197, 7.747, 17.538], [5.006, 5.753, 21.793], [8.737, 0.111, 17.186], [4.108, 3.382, 22.876], [8.666, 1.421, 22.876], [0.596, 0.247, 20.502], [10.05, 6.712, 19.142], [6.79, 4.756, 23.621], [5.881, 10.465, 21.759], [2.09, 1.826, 21.027], [9.745, 7.034, 22.839], [7.192, 7.746, 24.651], [5.916, 6.62, 23.7], [2.182, 6.958, 18.717], [9.86, 10.175, 22.585], [1.484, 3.556, 22.587], [1.96, 8.651, 24.54], [6.846, 1.929, 21.962], [6.331, 7.002, 15.834], [0.606, 6.926, 24.3], [1.703, 6.815, 22.601], [2.467, 10.249, 19.347], [6.046, 7.422, 20.749], [2.325, 5.035, 20.647], [1.872, 5.031, 24.609], [3.287, 1.649, 19.26], [10.318, 4.106, 19.001], [1.958, 2.86, 15.697], [8.684, 5.166, 19.442], [10.143, 0.337, 15.656], [8.699, 5.243, 22.841], [7.48, 7.028, 19.198], [0.657, 3.342, 20.653], [1.014, 1.743, 19.029], [1.12, 6.782, 20.586], [3.003, 5.176, 22.901], [0.491, 3.388, 24.281], [4.92, 6.81, 19.075], [8.362, 8.543, 23.246], [9.875, 1.423, 24.568], [3.521, 8.606, 19.067], [10.128, 5.163, 21.213], [9.924, 1.82, 21.206], [7.359, 10.336, 23.244], [3.648, 5.154, 18.934], [9.896, 5.214, 24.621], [0.278, 8.682, 20.497], [5.376, 8.391, 22.463], [7.414, 6.863, 22.225], [2.986, 7.978, 20.981], [3.921, 6.767, 23.962], [4.287, 0.024, 23.148], [4.249, 1.42, 17.486], [7.611, 9.03, 20.998], [3.851, 3.169, 16.373], [5.236, 9.226, 20.052], [2.723, 3.418, 18.282], [0.667, 10.273, 24.174], [1.465, 8.953, 16.193], [4.866, 3.813, 19.815], [0.547, 7.079, 17.052], [4.587, 6.257, 14.754], [4.463, 1.834, 14.789], [0.52, 9.467, 14.775], [5.954, 3.571, 16.126], [8.743, 3.609, 15.243], [10.3, 10.216, 12.964], [3.757, 7.184, 12.69], [7.658, 3.096, 16.485], [0.43, 5.099, 16.316], [9.414, 8.592, 17.466], [1.417, 4.561, 14.519], [4.455, 8.753, 17.263], [5.314, 0.086, 15.92], [9.406, 10.486, 19.184], [3.804, 4.172, 14.391], [8.966, 2.109, 17.591], [9.9, 8.108, 14.659], [0.47, 2.993, 17.278], [8.34, 8.584, 12.847], [4.586, 9.614, 14.136]]}, "structure_after_r2SCAN": {"cell_angstrom": [10.5, 10.5, 30.0], "elements": "O O Si Si Si O O O Si O O Si O O Si O Si O Si Si O O O O O Si O Si O O O O Si O Si Si O O Si O O O O Si O O O O O O Si O O Si O O O O O O Si O Si O Si Si O O O Si Si O O O O O O O Hf O O Hf O Hf O Hf Hf O Hf O Hf Hf O O Hf O O O Hf O O O O O O Hf O O Hf O O Hf O O Hf O Hf O Hf O Hf Hf Hf O Hf O Hf O O O Hf O O O O O O O O O Hf O O Hf O O Y Y O W O O O O W O O Y O Y O O O O Y Y O", "tags": "11100011100110011011101000011110000000100010011110101111001111101011100022111121112122111221121122212221122111211111211112212211121212112211111211111111111111111111111", "positions_angstrom": [[6.054, 8.037, 12.56], [9.661, 0.878, 10.572], [0.78, 5.944, 11.198], [5.177, 0.056, 7.014], [10.236, 8.836, 7.4], [8.065, 0.122, 8.713], [3.212, 2.67, 12.355], [1.621, 0.355, 10.887], [6.347, 3.046, 11.244], [1.141, 4.42, 7.793], [4.697, 5.555, 5.833], [1.861, 3.132, 11.65], [7.608, 4.032, 10.89], [2.021, 5.082, 5.429], [1.091, 3.98, 6.227], [1.971, 6.812, 14.647], [5.56, 9.588, 12.856], [6.965, 6.523, 6.977], [9.074, 10.051, 9.82], [4.856, 4.993, 9.636], [1.177, 6.296, 9.681], [5.476, 10.496, 8.577], [8.156, 6.469, 9.448], [4.266, 1.364, 6.615], [8.49, 2.088, 6.984], [3.159, 6.142, 5.959], [2.283, 10.496, 5.643], [5.335, 0.572, 10.093], [1.63, 4.729, 11.952], [1.794, 2.786, 10.083], [5.442, 6.308, 10.415], [9.384, 10.019, 6.604], [2.674, 8.983, 6.157], [4.204, 9.258, 6.734], [2.622, 1.268, 6.627], [8.585, 3.684, 6.64], [8.774, 4.814, 7.821], [2.877, 6.382, 7.546], [2.367, 1.284, 9.758], [6.706, 0.15, 6.408], [2.934, 7.616, 5.275], [1.292, 8.655, 6.988], [0.86, 7.172, 12.241], [8.154, 0.487, 7.135], [1.854, 2.555, 6.048], [8.41, 9.082, 10.869], [3.26, 4.921, 9.515], [5.192, 10.053, 11.333], [5.083, 3.736, 10.564], [9.471, 7.399, 7.207], [4.362, 2.981, 13.464], [7.084, 4.106, 6.05], [7.676, 6.447, 11.916], [0.272, 0.828, 11.736], [6.522, 1.623, 10.491], [6.973, 10.15, 13.44], [10.009, 3.853, 5.794], [5.543, 4.683, 8.197], [1.818, 9.242, 13.551], [9.827, 5.286, 11.168], [8.296, 5.503, 10.755], [5.562, 5.484, 13.019], [2.133, 7.668, 13.234], [2.164, 1.002, 8.187], [5.989, 6.54, 11.95], [2.068, 5.464, 8.61], [0.622, 2.323, 12.354], [3.926, 1.335, 10.027], [5.844, 2.824, 12.782], [8.352, 6.4, 7.839], [6.032, 5.204, 6.723], [10.206, 9.215, 8.98], [9.209, 3.56, 22.877], [1.704, 10.421, 22.258], [4.391, 1.531, 20.69], [7.452, 4.738, 20.783], [6.885, 9.703, 17.266], [3.779, 5.348, 16.746], [3.146, 8.821, 22.707], [7.099, 1.422, 15.968], [7.677, 4.646, 17.593], [8.865, 8.728, 19.281], [9.788, 8.904, 24.522], [5.662, 3.925, 21.423], [1.734, 1.826, 24.183], [2.915, 1.784, 22.52], [6.062, 7.894, 17.36], [4.871, 5.984, 21.61], [8.577, 0.322, 17.048], [3.963, 3.603, 22.673], [8.521, 1.642, 22.673], [0.431, 0.436, 20.328], [9.908, 6.9, 18.922], [6.645, 4.977, 23.418], [5.738, 10.676, 21.557], [1.925, 2.035, 20.832], [9.6, 7.254, 22.636], [7.047, 7.968, 24.448], [5.771, 6.841, 23.497], [2.042, 7.141, 18.515], [9.714, 10.396, 22.382], [1.339, 3.776, 22.384], [1.815, 8.872, 24.337], [6.694, 2.146, 21.759], [6.23, 7.147, 15.661], [0.461, 7.147, 24.097], [1.558, 7.036, 22.398], [2.294, 10.41, 19.183], [5.892, 7.635, 20.557], [2.188, 5.245, 20.454], [1.727, 5.252, 24.406], [3.116, 1.788, 19.084], [10.163, 4.279, 18.811], [1.821, 3.008, 15.551], [8.544, 5.36, 19.216], [10.064, 0.61, 15.594], [8.554, 5.464, 22.638], [7.342, 7.222, 19.005], [0.502, 3.544, 20.468], [0.85, 1.899, 18.834], [0.967, 6.977, 20.386], [2.858, 5.397, 22.698], [0.346, 3.609, 24.078], [4.772, 6.999, 18.889], [8.217, 8.764, 23.043], [9.73, 1.644, 24.365], [3.366, 8.785, 18.86], [9.997, 5.383, 21.012], [9.769, 2.033, 21.011], [7.214, 10.558, 23.041], [3.505, 5.337, 18.76], [9.75, 5.435, 24.418], [0.121, 8.87, 20.311], [5.231, 8.612, 22.26], [7.269, 7.088, 22.025], [2.859, 8.174, 20.781], [3.776, 6.988, 23.758], [4.142, 0.245, 22.945], [4.117, 1.554, 17.347], [7.45, 9.246, 20.794], [3.705, 3.305, 16.25], [5.077, 9.428, 19.84], [2.597, 3.575, 18.139], [0.522, 10.494, 23.971], [1.409, 9.227, 16.158], [4.782, 4.077, 19.636], [0.426, 7.243, 16.83], [4.47, 6.389, 14.625], [4.311, 1.937, 14.695], [0.44, 9.707, 14.755], [5.785, 3.732, 15.952], [8.559, 3.754, 15.001], [10.212, 10.416, 12.954], [3.536, 7.257, 12.683], [7.501, 3.287, 16.28], [0.264, 5.226, 16.169], [9.332, 8.838, 17.296], [1.287, 4.711, 14.407], [4.331, 8.902, 17.067], [5.193, 0.206, 15.798], [9.221, 10.696, 19.037], [3.681, 4.286, 14.255], [8.766, 2.328, 17.438], [9.84, 8.318, 14.671], [0.3, 3.124, 17.108], [8.329, 8.626, 12.856], [4.511, 9.627, 14.045]]}, "run_times": ["melt and quench of 2 cells with the learned potential PET-MAD, 64 runs (167 atoms): 2,083 to 6,681 s each on 4 vCPUs (AMD EPYC, Intel Xeon).", "r²SCAN relaxation, 128 runs (167 atoms): 107 to 625 s each on 16 vCPUs (AMD EPYC, Intel Xeon).", "HSE06 single point, 4 runs (167 atoms): 434 to 575 s each on 16 vCPUs (AMD EPYC)."]}